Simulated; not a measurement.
{"material": "amorphous SiO₂/largely crystalline HfO₂ with an oxide layer of 50% Na and 50% Tc, at 10.9×10¹⁴ cations/cm²", "family": "thinner and thicker dipole layers between amorphous silica and largely crystalline hafnia", "design": {"dopant": "Na", "codopant": "Tc", "share": 50, "cations": 12}, "added_cations_1e14_per_cm2": {"Na": 5.44, "Tc": 5.44}, "method": "Learned potentials made this structure. NEP89 quenched the two films, and PET-MAD relaxed them, and then, with every mass set to 25 u, melted the middle of the stack at 5000 K, held it at 3200 K for 4.5 ps, cooled it to 1400 K in 9 ps and then to 100 K, and relaxed it. r²SCAN at 500 eV (PAW, Γ point, dipole correction) then relaxed it for up to 12 steps, towards 0.12 eV/Å. Atoms tagged 0 stayed where the potentials put them, and those tagged 2 moved as one body. The undoped stacks' and crystalline oxides' values were calculated beforehand in the DFT code, with the same PAW files. A threshold shift is the vacuum step of a blank, which is the same stack with a layer of HfO₂, less this stack's. In trials with Tc alone, at eight cations a cell, no chain of bonds joined the silica to the hafnia in 8 of 11 cells. The shift of such a cell is that of two separate faces with the oxide between them, and not of a bonded gate stack. The blank's layer has as many cations as this one. What HSE06 adds to the blank is taken from a blank with eight. No cell was tested for whether bonds still join the silica to the hafnia.", "check_against_measurements": "At this dose the method failed its check. With La, Al and Y, mean shifts from the blank were 0.37 V off, where predicting no shift gives 0.29, though the three came out in the measured order. From the stack with no layer, which wasn't the check's zero, they were 0.20 V off. The measured values were interpolated or scaled from other doses, and the other elements and quantities are unchecked at this one. No measured shift was compared for Na. No measured shift was compared for Tc.", "limits": "There is no silicon channel, gate metal or fixed charge, and the layer was put at the interface by hand. The potentials have no explicit long-range electrostatics. PET-MAD's energies favour large dipoles more than r²SCAN's do, so it probably exaggerates differences between layers. The slab's free faces can set its gap. The melt's height is fixed by an assumed volume for each oxide, which the added thickness mostly repeats.", "note": "This is one small glass. Its step scatters from glass to glass by 0.6 to 1.2 V, depending on the layer, so only the mean of many is a prediction. A state's shares are as the DFT code divides it among the atoms, and another division would give other shares.", "zero_of_the_shifts": "The blank only adds HfO₂ to HfO₂, which should shift nothing, yet its vacuum step lies 0.41 ± 0.05 V from that of the stack with no layer, for an unknown cause. So the zero of these shifts is unsure by about that much, and those from the blank were mostly more negative than the measured ones.", "r2SCAN": {"vacuum_step_hafnia_less_silica_eV": -1.74, "slab_gap_eV": 0.664, "highest_filled_state_shares": {"Si": 0.05, "O": 0.93, "Hf": 0.0, "Tc": 0.0, "Na": 0.01}, "lowest_empty_state_shares": {"Si": 0.0, "O": 0.47, "Hf": 0.04, "Tc": 0.49, "Na": 0.0}, "threshold_shift_V": -0.173, "largest_force_left_eV_per_angstrom": 0.221, "dopants": {"Na": {"effective_coordination_number": 4.53, "oxygen_bond_angstrom": 2.407, "share_of_its_oxygens_on_Si": 0.21, "share_of_its_oxygens_on_Hf": 0.29}, "Tc": {"effective_coordination_number": 3.97, "oxygen_bond_angstrom": 1.724, "share_of_its_oxygens_on_Si": 0.0, "share_of_its_oxygens_on_Hf": 0.29}}, "Si_O_Si_bridges": 47, "oxygens_on_one_Si": 2, "O_O_bonds": 0}, "structure_from_the_learned_potentials": {"cell_angstrom": [10.5, 10.5, 32.0], "elements": "Si O Si O O O O O O Si O O O O Si Si O Si O Si O O O O Si O Si Si O O Si O O Si Si Si O O O Si O Si O O O Si Si Si Si O O O O O O O O O O O Si Si O O Si O O Si O O O O O O O Hf Hf O O Hf O O O Hf O O Hf O Hf O O Hf O Hf O O Hf Hf O O Hf O O Hf O O O O Hf Hf Hf O O O O O Hf O Hf O O O O O O O O Hf Hf O O O Hf Hf Hf O O O O O O Hf Hf O Tc O Na O O O Tc O O O O O O Na O O O O Na Na O Tc Na O Tc O O O O O O Na Tc O Tc O", "tags": "000101000011010100011110011110011111011001010010000110010001110111100011112121111121212121212111112212112121222211122122222112111221221212221222111111111111111111111111111111111111", "positions_angstrom": [[9.522, 5.212, 6.353], [1.116, 10.161, 7.564], [8.882, 2.516, 6.346], [1.528, 9.962, 11.588], [2.77, 6.05, 5.521], [8.112, 2.817, 12.367], [8.828, 3.955, 5.569], [6.67, 3.954, 8.919], [2.35, 8.626, 5.638], [1.227, 9.735, 5.974], [0.33, 7.699, 12.415], [8.794, 6.009, 12.796], [7.623, 1.512, 6.079], [4.591, 8.305, 9.981], [9.323, 7.994, 6.293], [3.378, 4.438, 9.102], [2.025, 3.406, 5.258], [4.542, 7.228, 8.804], [2.175, 1.933, 7.309], [2.736, 0.413, 11.059], [8.841, 1.441, 10.327], [0.822, 1.89, 9.449], [2.511, 1.956, 11.477], [5.944, 7.46, 7.985], [6.15, 8.318, 6.605], [4.109, 10.301, 11.639], [9.246, 7.313, 12.064], [10.172, 8.089, 9.382], [2.816, 0.309, 9.429], [8.635, 5.38, 7.721], [1.447, 2.0, 5.852], [7.329, 9.762, 10.442], [6.158, 2.079, 10.818], [7.118, 9.504, 12.019], [9.124, 2.833, 11.124], [1.419, 2.836, 10.654], [1.71, 0.561, 5.131], [4.259, 3.124, 9.375], [5.796, 8.53, 12.307], [3.375, 7.465, 6.089], [9.518, 6.581, 5.51], [6.643, 2.01, 12.401], [7.717, 8.217, 6.185], [4.242, 5.769, 9.458], [3.365, 7.484, 7.714], [2.111, 4.739, 6.234], [1.51, 8.33, 11.515], [8.258, 4.146, 8.696], [6.875, 0.624, 7.245], [3.033, 4.495, 7.53], [9.944, 7.774, 7.799], [6.941, 0.424, 12.754], [0.154, 3.07, 11.643], [5.924, 9.937, 6.698], [8.842, 2.826, 7.944], [9.886, 9.66, 9.694], [4.935, 7.755, 5.634], [0.576, 4.932, 6.733], [10.242, 9.147, 5.604], [1.195, 7.865, 9.958], [8.53, 0.015, 9.648], [5.789, 2.655, 9.371], [5.98, 1.523, 8.238], [9.186, 7.271, 10.398], [4.376, 8.7, 11.52], [8.915, 4.128, 10.159], [8.337, 8.616, 12.605], [1.67, 0.915, 8.461], [10.326, 1.927, 5.974], [8.086, 10.448, 8.091], [2.063, 4.208, 10.058], [3.029, 7.901, 11.996], [1.894, 0.117, 20.256], [2.149, 8.573, 22.08], [1.464, 4.564, 26.865], [8.022, 7.107, 19.71], [8.47, 6.009, 25.334], [8.208, 8.767, 22.846], [6.57, 0.947, 20.976], [8.939, 4.91, 21.701], [10.278, 3.473, 22.087], [7.71, 3.964, 17.296], [6.713, 2.173, 24.859], [10.254, 1.511, 22.349], [1.458, 2.12, 26.802], [7.037, 5.782, 15.309], [3.213, 3.416, 26.441], [1.719, 0.703, 14.801], [6.714, 3.423, 26.445], [3.249, 4.68, 22.008], [4.968, 9.814, 26.861], [5.128, 1.691, 19.741], [10.211, 7.416, 24.844], [3.158, 6.937, 22.706], [7.299, 3.7, 22.008], [0.757, 0.299, 17.877], [6.612, 1.959, 22.759], [3.214, 2.827, 22.791], [6.718, 10.143, 25.048], [8.47, 9.821, 26.859], [5.409, 4.777, 21.583], [3.218, 4.887, 25.049], [9.339, 1.242, 20.625], [3.417, 10.157, 22.095], [10.214, 10.142, 25.038], [3.522, 1.324, 18.438], [3.212, 2.166, 24.853], [8.413, 1.058, 23.167], [4.968, 0.758, 25.339], [10.217, 8.67, 26.427], [1.465, 0.754, 25.326], [10.206, 2.17, 24.847], [4.7, 0.848, 15.674], [1.727, 2.527, 16.919], [3.685, 1.687, 21.193], [8.466, 2.128, 26.811], [4.968, 6.005, 25.338], [8.627, 6.202, 23.267], [3.219, 8.668, 26.431], [6.728, 7.421, 24.852], [3.221, 7.414, 24.849], [3.219, 10.139, 25.041], [4.962, 4.566, 26.869], [1.77, 1.105, 23.007], [4.844, 0.821, 23.249], [1.467, 7.373, 26.797], [5.1, 3.356, 23.03], [6.503, 7.715, 22.659], [8.345, 9.993, 21.065], [8.477, 7.377, 26.81], [6.716, 4.894, 25.056], [5.086, 6.145, 23.232], [8.465, 0.762, 25.333], [1.466, 6.0, 25.33], [10.14, 7.87, 22.784], [4.96, 2.123, 26.815], [8.66, 5.101, 19.754], [4.972, 7.374, 26.808], [8.467, 4.571, 26.866], [10.216, 4.888, 25.045], [4.654, 8.654, 22.756], [6.722, 8.671, 26.437], [10.213, 3.417, 26.437], [1.468, 9.814, 26.852], [3.744, 6.232, 14.733], [10.238, 9.759, 21.984], [0.688, 8.698, 19.798], [5.876, 7.235, 18.695], [8.307, 6.765, 17.624], [5.325, 3.582, 19.965], [1.174, 2.224, 15.298], [8.923, 8.908, 19.513], [9.982, 2.311, 15.203], [1.314, 6.386, 23.24], [6.277, 1.135, 18.026], [6.888, 6.176, 21.289], [9.681, 5.138, 15.791], [6.643, 7.886, 14.453], [4.749, 9.348, 17.619], [1.884, 3.424, 14.271], [5.759, 2.803, 13.394], [4.272, 6.822, 20.809], [6.882, 4.819, 13.101], [4.22, 3.029, 14.808], [9.719, 6.938, 21.082], [1.788, 1.187, 18.881], [0.252, 5.094, 13.632], [4.588, 5.684, 13.344], [8.181, 5.397, 16.526], [4.431, 7.742, 15.197], [4.339, 9.621, 20.231], [6.761, 8.573, 20.784], [3.99, 5.066, 15.965], [3.041, 7.714, 18.649], [1.081, 2.608, 19.481], [9.117, 2.91, 19.025], [5.663, 0.022, 16.783], [6.907, 9.737, 15.942], [4.501, 7.982, 19.446], [2.07, 6.37, 14.434]]}, "structure_after_r2SCAN": {"cell_angstrom": [10.5, 10.5, 32.0], "elements": "Si O Si O O O O O O Si O O O O Si Si O Si O Si O O O O Si O Si Si O O Si O O Si Si Si O O O Si O Si O O O Si Si Si Si O O O O O O O O O O O Si Si O O Si O O Si O O O O O O O Hf Hf O O Hf O O O Hf O O Hf O Hf O O Hf O Hf O O Hf Hf O O Hf O O Hf O O O O Hf Hf Hf O O O O O Hf O Hf O O O O O O O O Hf Hf O O O Hf Hf Hf O O O O O O Hf Hf O Tc O Na O O O Tc O O O O O O Na O O O O Na Na O Tc Na O Tc O O O O O O Na Tc O Tc O", "tags": "000101000011010100011110011110011111011001010010000110010001110111100011112121111121212121212111112212112121222211122122222112111221221212221222111111111111111111111111111111111111", "positions_angstrom": [[9.522, 5.212, 6.353], [1.116, 10.161, 7.564], [8.882, 2.516, 6.346], [1.535, 9.951, 11.551], [2.77, 6.05, 5.521], [8.091, 2.799, 12.359], [8.828, 3.955, 5.569], [6.67, 3.954, 8.919], [2.35, 8.626, 5.638], [1.227, 9.735, 5.974], [0.36, 7.699, 12.423], [8.844, 6.012, 12.867], [7.623, 1.512, 6.079], [4.598, 8.315, 9.975], [9.323, 7.994, 6.293], [3.375, 4.437, 9.1], [2.025, 3.406, 5.258], [4.542, 7.228, 8.804], [2.175, 1.933, 7.309], [2.742, 0.408, 11.044], [8.841, 1.424, 10.324], [0.818, 1.878, 9.452], [2.501, 1.947, 11.489], [5.944, 7.46, 7.985], [6.15, 8.318, 6.605], [4.112, 10.304, 11.641], [9.28, 7.296, 12.081], [10.176, 8.068, 9.388], [2.836, 0.331, 9.419], [8.635, 5.38, 7.721], [1.447, 2.0, 5.852], [7.332, 9.738, 10.438], [6.157, 2.059, 10.808], [7.133, 9.482, 12.016], [9.113, 2.815, 11.12], [1.41, 2.826, 10.653], [1.71, 0.561, 5.131], [4.26, 3.129, 9.376], [5.8, 8.533, 12.314], [3.375, 7.465, 6.089], [9.518, 6.581, 5.51], [6.628, 1.972, 12.39], [7.717, 8.217, 6.185], [4.231, 5.773, 9.463], [3.365, 7.484, 7.714], [2.111, 4.739, 6.234], [1.529, 8.32, 11.502], [8.258, 4.146, 8.696], [6.875, 0.624, 7.245], [3.033, 4.495, 7.53], [9.944, 7.774, 7.799], [6.971, 0.4, 12.749], [0.143, 3.046, 11.644], [5.924, 9.937, 6.698], [8.842, 2.826, 7.944], [9.885, 9.638, 9.7], [4.935, 7.755, 5.634], [0.576, 4.932, 6.733], [10.242, 9.147, 5.604], [1.205, 7.847, 9.952], [8.531, -0.004, 9.647], [5.789, 2.653, 9.368], [5.98, 1.523, 8.238], [9.21, 7.239, 10.418], [4.388, 8.701, 11.516], [8.914, 4.115, 10.162], [8.352, 8.594, 12.6], [1.67, 0.915, 8.461], [10.326, 1.927, 5.974], [8.086, 10.448, 8.091], [2.056, 4.196, 10.057], [3.045, 7.899, 11.988], [1.01, -0.429, 20.353], [1.293, 7.931, 22.167], [0.584, 3.916, 27.04], [7.24, 6.366, 19.879], [7.589, 5.361, 25.51], [7.295, 8.074, 22.952], [5.708, 0.326, 21.143], [8.133, 4.197, 21.897], [9.481, 2.765, 22.248], [7.72, 3.429, 17.104], [5.832, 1.525, 25.034], [9.385, 0.794, 22.518], [0.577, 1.473, 26.978], [7.12, 5.492, 15.315], [2.332, 2.768, 26.616], [1.08, 0.298, 14.439], [5.834, 2.775, 26.621], [2.415, 4.084, 22.159], [4.087, 9.167, 27.037], [4.265, 1.074, 19.913], [9.331, 6.768, 25.019], [2.272, 6.307, 22.854], [6.448, 3.06, 22.246], [0.151, -0.633, 17.84], [5.732, 1.305, 22.942], [2.332, 2.222, 22.965], [5.837, 9.495, 25.224], [7.59, 9.173, 27.035], [4.597, 4.118, 21.793], [2.337, 4.239, 25.225], [8.455, 0.566, 20.803], [2.537, 9.551, 22.247], [9.333, 9.494, 25.213], [2.732, 0.667, 18.593], [2.332, 1.518, 25.029], [7.527, 0.388, 23.345], [4.087, 0.11, 25.515], [9.337, 8.022, 26.603], [0.584, 0.107, 25.502], [9.326, 1.522, 25.023], [4.26, 0.223, 15.882], [1.074, 1.642, 16.883], [2.825, 1.09, 21.379], [7.585, 1.48, 26.986], [4.087, 5.358, 25.513], [7.801, 5.521, 23.448], [2.338, 8.02, 26.607], [5.847, 6.773, 25.028], [2.34, 6.767, 25.024], [2.339, 9.491, 25.216], [4.081, 3.919, 27.045], [0.916, 0.443, 23.173], [3.98, 0.169, 23.419], [0.586, 6.725, 26.972], [4.222, 2.708, 23.227], [5.57, 7.086, 22.836], [7.433, 9.346, 21.226], [7.596, 6.729, 26.985], [5.836, 4.246, 25.231], [4.206, 5.517, 23.399], [7.585, 0.114, 25.508], [0.586, 5.353, 25.506], [9.241, 7.176, 22.957], [4.08, 1.476, 26.99], [7.767, 4.359, 19.969], [4.092, 6.726, 26.983], [7.586, 3.924, 27.042], [9.336, 4.24, 25.221], [3.747, 8.021, 22.945], [5.842, 8.023, 26.613], [9.332, 2.769, 26.612], [0.588, 9.167, 27.027], [3.995, 5.991, 14.71], [9.345, 9.087, 22.179], [-0.181, 8.123, 20.049], [5.261, 6.505, 18.914], [7.963, 6.141, 17.899], [4.477, 2.95, 20.182], [0.644, 1.745, 15.196], [8.05, 8.228, 19.745], [9.478, 2.012, 15.027], [0.44, 5.758, 23.413], [5.673, 0.92, 18.23], [6.041, 5.551, 21.488], [9.746, 4.981, 16.032], [6.784, 7.672, 14.417], [4.669, 8.903, 18.036], [1.54, 3.052, 14.484], [5.705, 2.718, 13.39], [3.467, 6.302, 20.922], [6.969, 4.723, 13.098], [3.885, 2.492, 14.495], [8.9, 6.204, 21.262], [0.957, 0.457, 18.843], [0.293, 5.095, 13.796], [4.918, 5.846, 13.27], [8.144, 4.982, 16.583], [4.615, 7.37, 15.538], [3.513, 9.071, 20.438], [5.754, 7.954, 20.898], [4.18, 4.567, 15.638], [2.691, 7.308, 18.599], [0.035, 1.824, 19.226], [8.122, 2.2, 19.124], [5.335, -0.363, 17.042], [6.74, 9.587, 16.276], [3.979, 7.452, 19.666], [2.336, 6.161, 14.341]]}, "run_times": ["melt and quench of 2 cells with the learned potential PET-MAD, 64 runs (180 atoms): 3,535 to 6,091 s each on 4 vCPUs (AMD EPYC).", "r²SCAN relaxation, 128 runs (180 atoms): 208 to 1,401 s each on 16 vCPUs (AMD EPYC, Intel Xeon).", "HSE06 single point (180 atoms): 2,008 s on 16 vCPUs (AMD EPYC)."]}